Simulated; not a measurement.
{"formula": "Sc5MgZn6", "space_group": "Immm", "property": "relaxed structure and formation energy", "method": {"name": "r²SCAN", "program": "dft", "known_error": "On alloys and other crystals with few anions or none in our tests, it missed measured formation enthalpies by 0.05 eV per atom and volumes by 1.5% on average. Its competing phases and elements may have used any of our builds. Put on one zero, their energies agreed within 0.13 meV per atom in nine of ten, but about one magnetic run in fifty ended in another state."}, "notes": ["A learned potential took the relaxation's first steps, and DFT finished it. No distortion of lower symmetry was looked for, except any that an order of spins or orbitals brings, so the crystal may be unstable against one.", "The hull is built from a list of measured and predicted phases of these elements, in the same method. Most of those were relaxed by a learned potential and then loosely by DFT, which in a few left the potential's cell as it was.", "In our tests the cohesive energies of 22 transition metals missed by 0.4 eV per atom on average, and a compound carries its elements' errors in proportion.", "The states at the Fermi level are averaged over about 0.1 eV.", "A label such as Sc1 counts that element's sites, in the structure's order.", "The formation energy is relative to hcp Sc (ferromagnetic in r²SCAN, unlike the real metal; the moments lower that metal by about 40 meV per Sc atom), hcp Mg and hcp Zn.", "Our list of phases has no other structure of this formula, so none was compared."], "structure": {"cell": {"a": 4.666, "b": 6.668, "c": 14.056}, "sites": [["Sc", "2a", 0, 0, 0], ["Sc", "4i", 0, 0, 0.3354], ["Sc", "4j", 0.5, 0, 0.1683], ["Mg", "2d", 0.5, 0, 0.5], ["Zn", "4h", 0, 0.2461, 0.5], ["Zn", "8l", 0, 0.2534, 0.1657]], "relaxed_in": "r²SCAN", "before_relaxation": {"source": "a calculated one from the Alexandria database", "space_group": "Immm", "cell": {"a": 4.702, "b": 6.69, "c": 14.167}, "sites": [["Sc", "2a", 0, 0, 0], ["Sc", "4i", 0, 0, 0.3362], ["Sc", "4j", 0.5, 0, 0.169], ["Mg", "2d", 0.5, 0, 0.5], ["Zn", "4h", 0, 0.2491, 0.5], ["Zn", "8l", 0, 0.2515, 0.166]]}}, "values": {"formation_energy_eV_per_atom": -0.37, "energy_above_hull_meV_per_atom": 12, "cohesive_energy_eV_per_atom": 2.93, "band_gap_eV": 0.0, "states_at_fermi_level_per_eV_per_atom": 0.59, "unenhanced_sommerfeld_coefficient_mJ_per_K2_per_mol_of_atoms": 1.39, "density_g_per_cm3": 4.87, "volume_Å3_per_atom": 18.22, "magnetic_order": "none", "dimensions_of_bonding": 3, "is_polar": false, "nearest_neighbours_Å": {"Sc–Zn": 2.84, "Mg–Zn": 2.85}, "neighbours": {"Sc1": "8 Zn at 2.88 Å, 4 Sc at 3.32 Å and 2 Mg at 3.33 Å", "Sc2": "8 Zn (2 at 2.84, 4 at 2.85 and 2 at 2.92 Å), 2 Mg at 3.29 Å and 4 Sc (2 at 3.31 and 2 at 3.33 Å)", "Sc3": "8 Zn (2 at 2.85, 4 at 2.88 and 2 at 2.91 Å) and 6 Sc (2 at 3.31, 2 at 3.32 and 2 at 3.33 Å)", "Mg": "8 Zn at 2.85 Å and 6 Sc (4 at 3.29 and 2 at 3.33 Å)", "Zn1": "6 Sc (2 at 2.84, 2 at 2.88 and 2 at 2.91 Å), 2 Mg at 2.85 Å and 6 Zn (1 at 3.28, 4 at 3.30 and 1 at 3.39 Å)", "Zn2": "1 Mg at 2.85 Å, 7 Sc (3 at 2.85, 3 at 2.88 and 1 at 2.92 Å) and 6 Zn at 3.29 to 3.38 Å"}, "lowest_mixture_of_other_formulas": [{"formula": "ScZn", "space_group": "Pm-3m", "share_of_atoms": 0.667, "formation_energy_eV_per_atom": -0.407, "structure_is_from": "the Materials Project"}, {"formula": "ScMgZn2", "space_group": "Fm-3m", "share_of_atoms": 0.333, "formation_energy_eV_per_atom": -0.33, "structure_is_from": "the Materials Project"}], "energy_above_that_mixture_meV_per_atom": 12}, "notes_on_the_results": {"notes": ["The relaxed crystal is itself among the listed phases, one from Alexandria.", "No lower state came from starting with parallel or opposed spins."]}, "run_times": {"relaxation_and_ground_state": ["The learned potential PET-MAD, first guess at the structure, which DFT may not use (12 atoms): 15 s on 4 vCPUs (AMD EPYC).", "r²SCAN single point, 7 runs (12 atoms): from 10 s (144 k-points, light settings) to 20 s (144 k-points, spin-polarised, light settings) on 4 vCPUs (AMD EPYC), summing to 1.9 min.", "r²SCAN single point, 5 runs: from 9 s (12 atoms, 432 k-points) to 27 s (24 atoms, 120 k-points, spin-polarised, light settings) on 16 vCPUs (AMD EPYC), summing to 97 s.", "r²SCAN relaxation (12 atoms, 200 k-points, 6 steps): 11 s on 16 vCPUs (AMD EPYC).", "r²SCAN single point with band energies (12 atoms, 192 k-points, bands at 175 k-points): 15 s on 16 vCPUs (AMD EPYC).", "Together these used 41 vCPU-minutes."]}}